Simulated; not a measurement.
{"formula": "Sc2Ni2Si3", "space_group": "Cmcm", "property": "vacancy", "of": {"defect": "Sc vacancy", "site": ["Sc", "4c", 0, 0.051, 0.25], "charge": 0}, "method": {"name": "r²SCAN supercell, relaxed in a fixed cell", "program": "dft", "known_error": "In 25 pure metals the vacancy's energy was 0.3 eV from the measured one on average and up to 1.1 eV off; no alloy or metallic compound was checked, and of magnetic compounds only two oxides, whose O vacancies were 0.3 and 0.9 eV too high."}, "notes": ["It is in a supercell of 56 atoms that repeats every 10.1 Å.", "In the compound the chemical potential of Sc is at most its element's, and wherever it is lower, the vacancy costs less by as much.", "An element's sites are numbered in the order in which the structure lists them."], "structure": {"cell": {"a": 3.865, "b": 16.506, "c": 6.427}, "sites": [["Sc", "4c", 0, 0.051, 0.25], ["Sc", "4c", 0, 0.8429, 0.25], ["Ni", "8f", 0, 0.3038, 0.553], ["Si", "4c", 0, 0.2238, 0.25], ["Si", "8f", 0, 0.4347, 0.0653]], "relaxed_in": "r²SCAN", "starting_structure": "a calculated one from the Alexandria database"}, "values": {"formation_energy_with_its_atom_put_in_its_element_eV": 3.61, "the_same_with_no_atom_moved_eV": 3.73, "element_as": "hcp Sc (space group P6_3/mmc, ferromagnetic in r²SCAN, unlike the real metal; the moments lower that metal by about 40 meV per Sc atom)", "change_of_net_moment_muB": 0.0}, "ground_state": {"method": "r²SCAN", "program": "dft", "energy_above_hull_meV_per_atom": 15, "magnetic_order": "none"}, "notes_on_the_results": {"notes": ["Of the sites that DFT relaxed, the cheapest is Sc1.", "Relaxing moves the nearest atoms: 9 Si by 0.05 Å inwards on average; 4 Ni by 0.02 Å outwards.", "A learned potential (PET-OMat) gave DFT its first guesses, and found no other low minimum by pushing the atoms around this vacancy. Also relaxed: Sc2, 0.16 eV higher (its largest move is Si's 0.16 Å). That comparison is only on the relaxation's coarser k-points."]}, "run_times": {"this_property": ["The learned potential PET-OMat, relaxations of a supercell with a vacancy (55 atoms, 2 defect positions): 43 s on 16 vCPUs (AMD EPYC).", "r²SCAN relaxation in a fixed cell, 3 runs (24 k-points, 4 steps): from 26 s (56 atoms) to 34 s (55 atoms) on 16 vCPUs (AMD EPYC), summing to 89 s.", "r²SCAN single point, 8 runs: from 18 s (14 atoms, 720 k-points) to 92 s (55 atoms, 180 k-points) on 16 vCPUs, summing to 6.3 min.", "r²SCAN single point (14 atoms, 96 k-points): 7 s on 4 vCPUs (AMD EPYC).", "Together these used 2.3 vCPU-hours.", "Its runs, timed or not, include those on the perfect crystal, but not any shared ones behind its element's energy."]}}